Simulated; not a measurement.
{"formula": "Sr2AuZn", "space_group": "P2_1/m", "property": "optical response and colour of a metal", "method": {"name": "r²SCAN", "program": "dft", "known_error": "In our tests on 21 metals, its reflectance near 633 nm missed the measured one by 4 percentage points in the median, but by 19 to 28 in copper, TiN and AuAl₂, and in an earlier test by 38 in VN."}, "notes": ["The spectrum is that of independent particles, without local fields or spin–orbit coupling. The free electrons' damping isn't calculated, but taken as 0.1 eV. The transitions between bands are smeared by 0.1 eV, and their lifetimes, which would smooth peaks and dips, are left out.", "A reflectance is a flat surface's at normal incidence, and the colour is that of its mirror reflection in daylight. They and ε are means over polarisations. The film is free-standing and has that mean ε, and the sunlight is AM1.5G. The sphere is far smaller than the wavelength, and a value for a range is a mean over photon energy. The dip is the lowest clear local minimum from 390 to 750 nm, and its place is only rough.", "r²SCAN puts the filled d bands of Au too high, so any transitions from them begin too low, in a true metal by some tenths of an eV.", "The lowest plasmon is taken as the first energy at which ε₁ rises through zero with an ε₂ under 2, or under 5 if that zero is sharp. The strongest peak of energy loss can lie far higher."], "values": {"unscreened_plasma_energy_of_free_electrons_eV": 3.79, "least_unscreened_plasma_energy_over_polarisations_eV": 2.8, "polarisation_of_plasmon_and_onset": "in the direction in which the crystal conducts best", "lowest_plasmon_eV": 4.23, "interband_onset_eV": null, "width_of_clear_window_above_plasmon_eV": 0.0, "reflectance_percent": {"450 nm": 49, "550 nm": 58, "633 nm": 69, "650 nm": 70}, "permittivity_at_633_nm": {"ε1": -8.7, "ε2": 6.8}, "dip_in_reflectance": {"wavelength_nm": 410, "reflectance_percent": 40}, "interband_ε2": {"0.5 eV": 63, "0.75 eV": 51, "1 eV": 26, "1.25 eV": 19, "1.5 eV": 13, "2 eV": 6.2, "3 eV": 3.9, "5 eV": 4.0}, "plasmonic_quality_−ε1/ε2_at_633_nm": 1.3, "colour_CIELAB": {"L*": 82, "a*": 5, "b*": 10, "C*": 11}, "sunlight_absorbed_by_an_opaque_piece_percent": 33, "daylight_through_a_10_nm_film_percent": 52, "width_of_hyperbolic_range_eV": 0.0, "absorption_of_a_small_sphere_in_water_um2_per_um3": {"400 to 700 nm": 43, "700 to 1350 nm": 5.5}, "mean_interband_ε2_from_800_to_2500_nm": 33}, "structure": {"cell": {"a": 6.261, "b": 4.566, "c": 8.974, "beta": 109.03}, "sites": [["Sr", "2e", 0.2075, 0.25, 0.4269], ["Sr", "2e", 0.7193, 0.25, 0.9309], ["Au", "2e", 0.1626, 0.25, 0.7809], ["Zn", "2e", 0.656, 0.25, 0.2794]], "relaxed_in": "r²SCAN", "starting_structure": "a calculated one from the Alexandria database"}, "ground_state": {"method": "r²SCAN", "program": "dft", "energy_above_hull_meV_per_atom": 5, "magnetic_order": "none"}, "notes_on_the_results": {"notes": ["The free electrons' plasma energy is 3.79 eV (4.7 along b, 3.7 at 43° from c and 2.8 at 24° from a). The plasmon is given for light polarised in the direction in which the crystal conducts best. With the transitions between bands, the lowest plasmon lies at 4.23 eV, where that polarisation's ε₁ rises through zero and ε₂, with the free electrons' part, is 1.4.", "Up to 8 eV, the mean ε₂ of the transitions between bands has a local peak of 4.2 at 5.7 eV. For light polarised in the direction in which the crystal conducts best, the ε₂ of the transitions between bands is already over 1 at 0.3 eV, the lowest energy that is looked at, so no onset is given. It is over 1 at the plasmon, so no clear window, in which it would stay under 1, opens there.", "At 633 nm, depending on the polarisation, the reflectance runs from 66 to 75%, a contrast of 9 points.", "Between 0.5 and 5 eV, a small sphere of it in water absorbs with its most prominent peak at 3.76 eV, where its cross-section for each volume is 109 μm² per μm³ and ε is −2.1 + 1.9i for the polarisation that absorbs most. The sphere's plasmon needs ε₁ near −3.5 and a small ε₂.", "From 5.08 eV to 5.77 eV, ε₁ is negative for one polarisation and positive for another, and that is the widest of several such stretches. But to count as hyperbolic it has to be larger in size than ε₂ in both, and no such range is 0.05 eV wide. Within that stretch it comes nearest at 5.67 eV, where ε is −0.54 + 3.9i along b and 0.75 + 5.2i at 33° from c."]}, "run_times": {"this_property": ["r²SCAN single point with independent-particle optics (8 atoms, 240 k-points, 120-point k-mesh for the optics, 138 bands, k·p interpolation between the k-points): 1.8 min on 4 vCPUs (AMD EPYC)."]}}